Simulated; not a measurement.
{"formula": "Ge", "space_group": "Fd-3m", "property": "a first look at the mean thermal expansion and, from orthorhombic up, each axis's", "method": {"name": "quasi-harmonic phonons in a learned potential, starting from the crystal as relaxed in r²SCAN", "program": "the learned potential PET-MAD", "settings": {"potential": "PET-MAD"}, "run_in": "PET-MAD", "by_quantity": ["bulk modulus: PET-MAD, Reuss's bound at 300 K, on a structure that the potential relaxed and DFT didn't", "Grüneisen parameter, linear thermal expansion: PET-MAD, quasi-harmonic to first order, on a structure that the potential relaxed and DFT didn't, at 300 K", "heat capacity: PET-MAD, quasi-harmonic to first order, at constant pressure, on a structure that the potential relaxed and DFT didn't, at 300 K", "mean linear thermal expansion: PET-MAD, quasi-harmonic to first order, on a structure that the potential relaxed and DFT didn't"], "in_general": "The potential, not DFT, relaxes the crystal, whose phonons are calculated with it pulled and pushed. Grüneisen's relation gives the expansion, at the volume of 0 K. A potential's phonons can change erratically with strain. Which axis expands most is often wrong. The potential gives the forces and stresses. Our own scripts relax the crystal and take its compliance and force constants by finite differences, phonopy interpolates those, and the scripts sum over the modes.", "caveats": ["This first-order formula was chosen here over the full quasi-harmonic one because it matched measured expansions better, and this crystal may have been among those compared."]}, "structure": {"origin_choice": 2, "cell": {"a": 5.673}, "sites": [["Ge", "8a", 0.125, 0.125, 0.125]], "relaxed_in": "r²SCAN", "starting_structure": "a measured one from the Crystallography Open Database"}, "values": {"mean_linear_thermal_expansion_at_300_K_by_a_learned_potential_in_10⁻⁶/K": 7.9, "mean_linear_thermal_expansion_from_300_to_1000_K_by_a_learned_potential_in_10⁻⁶/K": 8.5, "mean_Grüneisen_parameter_at_300_K_by_a_learned_potential": 0.85, "thermal_pressure_coefficient_at_300_K_by_a_learned_potential_in_MPa/K": 1.41, "Reuss_bulk_modulus_at_300_K_by_a_learned_potential_in_GPa": "58.2 (and 60.6 at 0 K without vibrations)", "heat_capacity_at_constant_pressure_at_300_K_by_a_learned_potential_in_J/(K·mol_of_atoms)": 23.3, "thermal_expansion_along_a_at_300_K_by_a_learned_potential_in_10⁻⁶/K": 7.9, "thermal_expansion_along_b_at_300_K_by_a_learned_potential_in_10⁻⁶/K": 7.9, "thermal_expansion_along_c_at_300_K_by_a_learned_potential_in_10⁻⁶/K": 7.9}, "notes_on_the_results": {"notes": ["Thermal expansion, quasi-harmonic to first order, in the learned potential PET-MAD, which learned r²SCAN. The potential itself relaxed the crystal, to 22.97 Å³ per atom, and every value here is for that structure, which DFT didn't relax. The phonons are on a dense mesh, with the crystal pulled and pushed a little. It leaves out electrons, spins, defects, melting and other changes of phase, and any anharmonicity beyond the modes' shift with strain.", "At 300 K the mean linear coefficient is 7.9 × 10⁻⁶/K. The mean coefficient is 3.7 at 100 K, 6.9 at 200 K, 8.3 at 400 K, 8.5 at 500 K, 8.6 at 700 K, 8.7 at 1000 K and 8.8 at 1300 K, and averages 8.5 from 300 to 1000 K. The modes and the stiffness are kept as at 0 K, so a real crystal's coefficient usually rises further when hot.", "At 300 K the coefficient is the mean Grüneisen parameter, 0.85, times the heat capacity, 1.66 J/(K cm³), over three times the bulk modulus, 59.4 GPa by Reuss's bound, all at the volume that zero-point motion gives at 0 K. The first two multiply to the thermal pressure coefficient, by which the pressure rises at fixed volume: 1.41 MPa/K.", "The lowest third of the modes, at 78 cm⁻¹ on average, have a Grüneisen parameter of −0.02, and add −0.1 × 10⁻⁶/K to the mean coefficient. For the middle third (200 cm⁻¹) those are 1.31 and 4.1, and for the highest (269 cm⁻¹) 1.33 and 3.9.", "Zero-point motion changes the static crystal's volume by +0.45%, and warming to 300 K by a further +0.43%. That takes the bulk modulus from the static crystal's 60.6 GPa to 58.2. The heat capacity at 300 K is 23.2 J/(K·mol of atoms) at constant volume, and 23.3 at constant pressure."]}, "run_times": {"this_calculation": ["The learned potential PET-MAD, relaxation (2 atoms): 12 s on 4 vCPUs (AMD EPYC).", "The learned potential PET-MAD, relaxation, and quasi-harmonic phonons in supercells (2-atom unit cell): 19 s on 4 vCPUs (AMD EPYC).", "Together these used 2.1 vCPU-minutes."]}}